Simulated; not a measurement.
{"material": "amorphous SiO₂/largely crystalline HfO₂ with an oxide layer of 75% Tl and 25% Sc", "family": "dipole layers between amorphous silica and largely crystalline hafnia", "design": {"dopant": "Sc", "codopant": "Tl", "share": 75}, "added_cations_1e14_per_cm2": {"Sc": 1.81, "Tl": 5.44}, "method": "Learned potentials made this structure. NEP89 quenched the two films, and PET-MAD relaxed them, and then, with every mass set to 25 u, melted the middle of the stack at 5000 K, held it at 3200 K for 4.5 ps, cooled it to 1400 K in 9 ps and then to 100 K, and relaxed it. r²SCAN at 500 eV (PAW, Γ point, dipole correction) then relaxed it for up to 12 steps, towards 0.12 eV/Å. Atoms tagged 0 stayed where the potentials put them, and those tagged 2 moved as one body. The undoped stacks' and crystalline oxides' values were calculated beforehand in the DFT code, with the same PAW files. A threshold shift is the vacuum step of a blank, which is the same stack with a layer of HfO₂, less this stack's.", "check_against_measurements": "This method missed its check: for six elements, differences between mean shifts were 0.32 V off, where 0.25 was allowed and predicting no change gives 0.44. That supports a large change's direction, and not its size. The other quantities are unchecked. Measured with Sc alone, in other stacks: −0.05 V for a whole film of its oxide, with fixed charge taken out (Adachi et al., ECS Transactions 11(4), 157, 2007). No measured shift was compared for Tl.", "limits": "There is no silicon channel, gate metal or fixed charge, and the layer was put at the interface by hand. The potentials have no explicit long-range electrostatics. PET-MAD's energies favour large dipoles more than r²SCAN's do, so it probably exaggerates differences between layers. The slab's free faces can set its gap. The melt's height is fixed by an assumed volume for each oxide, which the added thickness mostly repeats.", "note": "This is one small glass. Its step scatters from glass to glass by 0.6 to 1.2 V, depending on the layer, so only the mean of many is a prediction. A state's shares are as the DFT code divides it among the atoms, and another division would give other shares.", "zero_of_the_shifts": "The blank only adds HfO₂ to HfO₂, which should shift nothing, yet its vacuum step lies 0.26 ± 0.05 V from that of the stack with no layer, for an unknown cause. So the zero of these shifts is unsure by about that much, and those from the blank were mostly more negative than the measured ones.", "threshold_shift_of_all_cells_V": {"mean": -1.043, "standard_error": 0.072, "cells": 125, "mean_from_the_stack_with_no_layer": -0.776}, "r2SCAN": {"vacuum_step_hafnia_less_silica_eV": -0.901, "slab_gap_eV": 3.496, "highest_filled_state_shares": {"Si": 0.01, "O": 0.61, "Hf": 0.02, "Tl": 0.36, "Sc": 0.0}, "lowest_empty_state_shares": {"Si": 0.02, "O": 0.36, "Hf": 0.03, "Tl": 0.59, "Sc": 0.01}, "threshold_shift_V": -0.894, "largest_force_left_eV_per_angstrom": 0.101, "dopants": {"Sc": {"effective_coordination_number": 4.15, "oxygen_bond_angstrom": 1.992, "share_of_its_oxygens_on_Si": 0.56, "share_of_its_oxygens_on_Hf": 0.56}, "Tl": {"effective_coordination_number": 3.54, "oxygen_bond_angstrom": 2.666, "share_of_its_oxygens_on_Si": 0.5, "share_of_its_oxygens_on_Hf": 0.61}}, "Si_O_Si_bridges": 44, "oxygens_on_one_Si": 8, "O_O_bonds": 0}, "structure_from_the_learned_potentials": {"cell_angstrom": [10.5, 10.5, 29.0], "elements": "Si O O Si O O Si O O O O O O O O O O O Si Si O Si O O O O Si Si O O Si O O Si Si O Si O Si Si O O O O Si Si O O O O O O O Si Si O O O Si Si Si O O Si O O O Si O O O Si O O O O Hf O O O O Hf O O O O Hf O O O O O O Hf O Hf O O Hf O O O O Hf Hf Hf Hf Hf O Hf Hf Hf Hf O Hf Hf Hf O Hf O O O O Hf O Hf O O O O O O O O O O Hf O O Hf O Hf O O O Tl Tl Sc Tl Tl O Tl O Sc O Tl O O", "tags": "00100110100011011001000010011011101100100111100001101101110010010111010111121121111211222212122221221222112121112122112211122111221212221122211211111111111111", "positions_angstrom": [[9.808, 4.388, 6.072], [6.827, 3.411, 7.866], [0.03, 5.622, 9.955], [0.954, 9.727, 6.52], [6.502, 7.398, 5.524], [4.838, 6.683, 10.004], [2.989, 4.496, 9.246], [2.878, 5.903, 8.428], [8.667, 7.455, 9.889], [0.759, 0.532, 5.534], [5.803, 4.938, 6.076], [9.678, 7.114, 7.528], [4.947, 5.963, 12.647], [3.834, 1.742, 11.513], [9.866, 4.404, 7.687], [3.055, 8.385, 9.231], [9.736, 3.155, 10.061], [4.779, 7.23, 7.361], [6.358, 0.833, 6.508], [9.939, 1.682, 10.71], [8.28, 4.0, 5.678], [10.03, 7.358, 5.964], [0.396, 3.266, 5.58], [7.738, 0.859, 7.406], [5.856, 3.624, 10.687], [0.888, 8.255, 5.838], [6.811, 3.658, 6.27], [10.068, 6.976, 10.683], [2.532, 9.9, 11.322], [4.859, 0.7, 7.224], [0.035, 4.219, 9.147], [2.902, 7.32, 11.655], [7.882, 2.259, 14.361], [3.263, 0.778, 7.658], [5.766, 3.153, 9.083], [3.202, 4.825, 10.832], [3.914, 7.117, 8.704], [10.159, 9.804, 7.542], [7.82, 1.303, 13.077], [6.037, 6.415, 6.719], [4.265, 3.652, 8.685], [8.781, 7.692, 14.456], [5.751, 1.566, 9.59], [1.587, 3.736, 9.03], [4.032, 6.139, 11.374], [0.844, 1.93, 6.385], [7.196, 6.24, 7.878], [6.655, 10.052, 5.527], [10.175, 5.834, 5.398], [1.061, 1.48, 10.971], [4.491, 3.136, 17.924], [2.39, 1.992, 6.948], [0.682, 8.147, 10.489], [2.588, 0.933, 10.771], [7.415, 8.677, 5.921], [9.855, 6.732, 12.273], [0.429, 6.196, 14.818], [3.034, 0.923, 9.232], [9.21, 0.554, 8.054], [8.287, 7.394, 8.296], [0.757, 5.31, 16.171], [6.299, 2.237, 5.663], [8.869, 8.301, 5.277], [2.272, 8.437, 10.67], [10.222, 1.77, 7.584], [8.599, 5.113, 13.97], [9.097, 1.589, 12.078], [5.424, 2.06, 11.138], [7.6, 8.695, 7.563], [9.26, 0.594, 9.677], [2.43, 9.941, 7.188], [9.527, 6.399, 13.878], [9.7, 2.853, 19.86], [10.013, 4.232, 16.265], [6.238, 5.574, 20.044], [6.282, 9.128, 23.712], [6.262, 4.321, 18.149], [4.464, 8.404, 18.029], [2.784, 9.131, 23.714], [8.079, 3.044, 17.856], [1.111, 8.528, 18.037], [9.989, 9.804, 18.217], [6.355, 4.428, 16.134], [4.528, 6.726, 21.71], [0.594, 5.951, 17.724], [2.272, 4.754, 16.238], [4.527, 2.728, 23.286], [9.78, 6.689, 23.671], [1.03, 9.45, 21.901], [2.78, 3.876, 23.723], [7.815, 10.273, 13.543], [6.278, 1.435, 23.657], [6.44, 8.083, 19.519], [2.781, 0.065, 22.18], [1.023, 1.48, 21.701], [6.282, 0.066, 22.184], [4.526, 1.475, 21.7], [2.81, 0.373, 20.003], [9.782, 0.07, 22.187], [9.782, 9.133, 23.718], [9.836, 5.604, 20.048], [4.531, 9.448, 21.895], [8.031, 1.479, 21.704], [4.532, 7.982, 23.29], [1.08, 1.871, 19.668], [8.014, 1.671, 19.561], [1.028, 2.728, 23.291], [2.897, 4.311, 18.243], [6.275, 3.876, 23.714], [0.999, 7.067, 19.486], [8.006, 6.818, 19.66], [9.678, 4.274, 18.397], [8.033, 7.982, 23.291], [9.533, 8.106, 19.335], [6.279, 5.316, 22.19], [2.779, 5.317, 22.196], [4.502, 7.009, 19.559], [2.87, 2.918, 19.851], [1.031, 7.984, 23.296], [9.778, 1.437, 23.661], [8.015, 5.611, 18.089], [4.628, 0.463, 18.044], [6.63, 9.12, 16.389], [9.78, 5.319, 22.197], [8.034, 6.728, 21.709], [2.813, 9.659, 18.241], [9.855, 0.356, 20.04], [6.259, 0.349, 20.07], [8.031, 4.202, 21.904], [8.035, 9.451, 21.898], [2.643, 5.614, 19.845], [2.781, 6.689, 23.667], [9.855, 9.949, 16.215], [2.776, 1.434, 23.652], [1.03, 4.203, 21.909], [6.284, 6.686, 23.661], [6.18, 9.658, 18.27], [2.758, 8.101, 19.826], [4.526, 4.199, 21.898], [8.029, 2.73, 23.291], [9.778, 3.879, 23.723], [4.559, 1.782, 19.592], [4.566, 5.685, 18.041], [1.026, 6.73, 21.713], [6.368, 1.531, 12.304], [6.812, 7.666, 12.317], [4.995, 7.21, 15.808], [8.109, 3.87, 15.416], [1.447, 8.85, 14.63], [0.978, 1.507, 15.759], [1.077, 0.63, 18.083], [4.656, 0.752, 15.445], [6.319, 2.86, 19.682], [8.245, 9.388, 15.232], [2.818, 9.951, 16.241], [4.523, 4.121, 14.301], [1.047, 3.37, 18.236], [8.032, 0.137, 18.194]]}, "structure_after_r2SCAN": {"cell_angstrom": [10.5, 10.5, 29.0], "elements": "Si O O Si O O Si O O O O O O O O O O O Si Si O Si O O O O Si Si O O Si O O Si Si O Si O Si Si O O O O Si Si O O O O O O O Si Si O O O Si Si Si O O Si O O O Si O O O Si O O O O Hf O O O O Hf O O O O Hf O O O O O O Hf O Hf O O Hf O O O O Hf Hf Hf Hf Hf O Hf Hf Hf Hf O Hf Hf Hf O Hf O O O O Hf O Hf O O O O O O O O O O Hf O O Hf O Hf O O O Tl Tl Sc Tl Tl O Tl O Sc O Tl O O", "tags": "00100110100011011001000010011011101100100111100001101101110010010111010111121121111211222212122221221222112121112122112211122111221212221122211211111111111111", "positions_angstrom": [[9.808, 4.388, 6.072], [6.827, 3.411, 7.866], [0.04, 5.65, 9.916], [0.954, 9.727, 6.52], [6.502, 7.398, 5.524], [4.826, 6.657, 9.997], [2.986, 4.497, 9.238], [2.878, 5.903, 8.428], [8.662, 7.492, 9.866], [0.759, 0.532, 5.534], [5.803, 4.938, 6.076], [9.678, 7.114, 7.528], [4.915, 5.93, 12.646], [3.864, 1.733, 11.505], [9.866, 4.404, 7.687], [3.07, 8.395, 9.221], [9.757, 3.167, 10.046], [4.779, 7.23, 7.361], [6.358, 0.833, 6.508], [9.978, 1.697, 10.686], [8.28, 4.0, 5.678], [10.03, 7.358, 5.964], [0.396, 3.266, 5.58], [7.738, 0.859, 7.406], [5.869, 3.63, 10.67], [0.888, 8.255, 5.838], [6.811, 3.658, 6.27], [10.064, 7.006, 10.63], [2.555, 9.9, 11.309], [4.859, 0.7, 7.224], [0.048, 4.234, 9.138], [2.891, 7.311, 11.631], [7.95, 1.947, 14.376], [3.263, 0.778, 7.658], [5.763, 3.156, 9.076], [3.185, 4.811, 10.823], [3.914, 7.117, 8.704], [10.159, 9.804, 7.542], [7.874, 1.192, 12.969], [6.037, 6.415, 6.719], [4.265, 3.652, 8.685], [8.414, 7.481, 14.295], [5.758, 1.568, 9.574], [1.59, 3.737, 9.002], [4.018, 6.121, 11.372], [0.844, 1.93, 6.385], [7.196, 6.24, 7.878], [6.655, 10.052, 5.527], [10.175, 5.834, 5.398], [1.094, 1.492, 10.953], [4.39, 3.192, 17.571], [2.39, 1.992, 6.948], [0.689, 8.167, 10.453], [2.616, 0.934, 10.764], [7.415, 8.677, 5.921], [9.748, 6.775, 12.18], [0.274, 6.26, 14.6], [3.054, 0.924, 9.228], [9.21, 0.554, 8.054], [8.287, 7.394, 8.296], [0.678, 5.326, 15.88], [6.299, 2.237, 5.663], [8.869, 8.301, 5.277], [2.278, 8.44, 10.654], [10.222, 1.77, 7.584], [8.598, 4.904, 13.708], [9.166, 1.619, 12.062], [5.449, 2.066, 11.123], [7.6, 8.695, 7.563], [9.278, 0.601, 9.673], [2.43, 9.941, 7.188], [9.343, 6.304, 13.714], [9.598, 2.89, 19.513], [9.962, 4.224, 15.973], [6.144, 5.634, 19.67], [6.184, 9.197, 23.334], [6.159, 4.368, 17.8], [4.359, 8.461, 17.674], [2.686, 9.2, 23.336], [8.009, 3.072, 17.484], [1.015, 8.563, 17.695], [9.894, 9.825, 17.855], [6.282, 4.394, 15.79], [4.431, 6.794, 21.332], [0.532, 5.972, 17.414], [2.2, 4.79, 15.9], [4.429, 2.797, 22.908], [9.682, 6.758, 23.293], [0.933, 9.519, 21.523], [2.682, 3.945, 23.346], [7.859, 10.104, 13.158], [6.18, 1.504, 23.279], [6.364, 8.129, 19.09], [2.683, 0.134, 21.803], [0.925, 1.549, 21.323], [6.185, 0.135, 21.806], [4.428, 1.544, 21.322], [2.701, 0.433, 19.621], [9.684, 0.138, 21.809], [9.684, 9.202, 23.341], [9.737, 5.658, 19.692], [4.434, 9.517, 21.517], [7.933, 1.548, 21.327], [4.434, 8.051, 22.913], [0.988, 1.902, 19.293], [7.923, 1.7, 19.176], [0.93, 2.796, 22.913], [2.803, 4.363, 17.925], [6.177, 3.945, 23.336], [0.911, 7.125, 19.145], [7.914, 6.867, 19.286], [9.592, 4.311, 18.08], [7.935, 8.051, 22.913], [9.436, 8.148, 18.978], [6.181, 5.385, 21.812], [2.681, 5.386, 21.818], [4.417, 7.068, 19.187], [2.782, 2.97, 19.504], [0.933, 8.053, 22.918], [9.681, 1.506, 23.284], [7.93, 5.641, 17.726], [4.506, 0.522, 17.643], [6.414, 9.248, 15.963], [9.683, 5.388, 21.819], [7.936, 6.797, 21.331], [2.709, 9.698, 17.869], [9.756, 0.403, 19.662], [6.152, 0.401, 19.678], [7.933, 4.271, 21.526], [7.937, 9.52, 21.52], [2.564, 5.676, 19.504], [2.683, 6.758, 23.289], [9.75, 9.831, 15.855], [2.679, 1.503, 23.274], [0.932, 4.272, 21.531], [6.186, 6.755, 23.284], [6.057, 9.718, 17.874], [2.67, 8.16, 19.466], [4.428, 4.268, 21.521], [7.931, 2.799, 22.913], [9.68, 3.948, 23.345], [4.462, 1.829, 19.209], [4.473, 5.737, 17.674], [0.929, 6.799, 21.335], [6.422, 1.552, 12.26], [6.762, 7.804, 12.077], [4.774, 7.209, 15.396], [8.053, 3.728, 15.211], [1.222, 8.891, 14.283], [0.86, 1.552, 15.354], [0.96, 0.672, 17.687], [4.556, 0.554, 14.969], [6.235, 2.908, 19.302], [8.106, 9.31, 14.939], [2.678, 9.912, 15.861], [4.403, 3.989, 14.167], [0.963, 3.411, 17.907], [7.937, 0.162, 17.804]]}, "run_times": ["melt and quench of 2 cells with the learned potential PET-MAD, 64 runs (158 atoms): 2,250 to 5,019 s each on 4 vCPUs (AMD EPYC, Intel Xeon).", "r²SCAN relaxation, 125 runs (158 atoms): 89 to 966 s each on 16 vCPUs (AMD EPYC, Intel Xeon).", "HSE06 single point, 4 runs (158 atoms): 521 to 695 s each on 16 vCPUs (AMD EPYC, Intel Xeon)."]}